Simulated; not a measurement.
{"fragment": "CH2C(O)CHC(O)CO", "formula": "C5H3O3", "face": "Cu(111)", "about": "Part of a network of reactions for the thermal atomic layer deposition of Cu on itself. The slab was cut from the crystal at rev-vdW-DF2's lattice (a = 3.608 Å), and is 6.2 Å thick, with its lowest 50% of atoms held. In rev-vdW-DF2's tests of this slab with Cl, CO and an adatom, a finer k-mesh than the energies' moved an energy of adsorption by up to 0.02 eV (1.4%), a wider cell (where the site was the same) by 0.03 eV (2.2%), and more held layers by 0.04 eV (3.0%), where the percentages are of those energies' mean size.", "method": "Plane-wave PAW DFT. rev-vdW-DF2 made the structures and vibrations, from starts that learned potentials proposed, and r²SCAN+rVV10, optB88-vdW and RPBE are single points on those structures. optB88-vdW is close kin to rev-vdW-DF2, so their agreement shows little, and RPBE has no dispersion, so it binds large fragments too weakly. A star marks what is adsorbed. Each fragment is alone in its cell on a clean face, where a film that grows is crowded and rough. Energies are electronic, with no zero-point energy unless they say so. The slab is Cu64, with its lowest 32 atoms held, in a cell of 0.90 nm² by 22.5 Å, with a dipole correction. Its k-mesh is 2×2 shifted for structures and 4×4 shifted for energies, which are extrapolated from a Gaussian smearing of 0.2 eV. Each energy had a search for lower electronic states. rev-vdW-DF2's also tested for a magnet, and the other methods have spin only where it found one. Free molecules and solids were relaxed in rev-vdW-DF2 too, in cells and meshes of their own, and each method has one cutoff for them and the slab. Atoms count as bonded within 1.22 times the sum of their covalent radii plus 0.1 Å, and hollows of different stacking aren't told apart. Wavenumbers are with the slab held still, so by the reduced mass the stretch of a bond to one of its atoms is too low, by up to about half where that atom is much the lighter.", "search": "The learned potential PET-MAD relaxed 112 starts, which were made by docking it at random sites. It then tried 96 changes to the lowest. Another learned potential relaxed 144 more starts. DFT relaxed 5 of the proposed structures.", "known_errors": ["Against 9 binding energies of H, O and small molecules on Ru, Rh and Ir, derived from measurements, the mean absolute error was 0.33 eV (29% of the mean size) in rev-vdW-DF2, 0.49 (43%) in r²SCAN+rVV10, 0.33 (29%) in optB88-vdW and 0.29 (25%) in RPBE. In rev-vdW-DF2, all of them were too strong. RPBE's error is mostly that of NH₃ and two alkanes, which it binds too weakly or not at all. In rev-vdW-DF2, 7 differences between them of over 0.2 eV (0.61 on average) were 25% off, and 100% had the right sign. So rev-vdW-DF2 missed our pass mark (0.2 eV and 25%, with differences under 50% off and 85% right in sign). Trends between faces are barely tested. No measured case had a halogen, a precursor or a large ligand, or was on Mo or a compound.", "A random 75 early fragments were searched again, about three times as hard and from another seed. In rev-vdW-DF2 that found a state over 0.1 eV lower (3% of a mean formation energy) in 6 of them, by at most 0.8 eV. The larger ones among them had had about 50 to 65 starts on PET-MAD, where later ones have 112."], "first_starts_that_became_something_else_on_PET-MAD": {"cyclo[C(CH2)CHC(O)C(O)O]*": 3, "cyclo[C(O)C(O)CH2C(O)CH]*": 2, "cyclo[C(CHC(CO)(O))CH2O]*": 1, "OCCH2CHC(O)CO*": 1}, "formation_energy_eV": {"reaction": "5 CH4(g) + 3 H2O(g) → CH2C(O)CHC(O)CO* + 11.5 H2(g)", "rev-vdW-DF2": 8.22, "r²SCAN+rVV10": 8.71, "optB88-vdW": 7.97, "RPBE": 10.63, "range": "2.66 eV, 30% of their mean size (0.74 eV without RPBE)", "signs": "agree"}, "in_rev-vdW-DF2": {"bonded": "C to 1 Cu (×3); O to 1 Cu (×2)", "bonds_to_the_slab_Å": {"C1–Cu(s)": [2.11], "O5–Cu(s)": [2.0], "C6–Cu(s)": [2.16], "O9–Cu(s)": [2.1], "C10–Cu(s)": [2.01]}, "own_bonds_Å": {"C1–C4": 1.43, "C4–O5": 1.3, "C4–C6": 1.46, "C6–C8": 1.42, "C8–O9": 1.27, "C8–C10": 1.55, "C10–O11": 1.19}, "bader_charge_e": -1.01, "bader_charges_e": {"C1": -0.17, "C4": 0.7, "O5": -1.1, "C6": -0.14, "C8": 0.78, "O9": -1.1, "C10": 0.91, "O11": -1.04}, "work_function_eV": {"clean": 5.02, "with_it": 5.23}, "d_band_centre_of_the_bonded_atoms_when_clean_eV": -2.44, "largest_move_of_a_slab_atom_Å": 0.17, "wavenumbers_cm-1": "58 66 94 129 189 205 238 253 288 300 331 380 430 539 607 656 664 679 713 779 848 931 983 1145 1168 1327 1341 1426 1445 1751 3022 3048 3106", "poses_and_their_eV_above_it_on_the_structures_mesh": [["C to 1 Cu (×3); O to 1 Cu (×2)", 0.0], ["C to 1 Cu (×3); O to 1 Cu (×2)", 0.08], ["C to 1 Cu (×5); O to 2 Cu (×2)", 0.17], ["C to 1 Cu (×5); O to 1 Cu; O to 2 Cu", 0.2], ["C to 1 Cu (×4); O to 1 Cu (×2)", 0.3]], "structure_Å": "C1 0.00 0.00 2.24; H2 0.98 0.39 2.54; H3 -0.86 0.55 2.64; C4 -0.11 -1.42 2.17; O5 0.94 -2.19 2.02; C6 -1.42 -2.07 2.16; H7 -2.30 -1.50 2.48; C8 -1.55 -3.48 2.16; O9 -2.64 -4.14 2.14; C10 -0.29 -4.37 2.03; O11 0.25 -5.00 2.88; Cu(s) -0.14 0.03 0.14; Cu(s) 1.24 -2.30 0.05; Cu(s) -1.48 -2.23 0.01; Cu(s) -2.76 -4.53 0.08; Cu(s) -0.09 -4.53 0.04"}, "run_times": ["a search for a fragment's poses with the learned potential PET-MAD (75 atoms): 821 s on 16 vCPUs (Intel Xeon).", "relaxations with a learned potential, and not DFT (75 atoms): 30 s on one shared H100.", "rev-vdW-DF2 relaxation of a slab, 6 runs (64 to 75 atoms): 33 to 315 s each on 16 vCPUs (AMD EPYC, Intel Xeon).", "rev-vdW-DF2 single point on a slab, with a search for lower electronic states, 3 runs (64 to 75 atoms): 61 to 593 s each on 16 vCPUs (AMD EPYC, Intel Xeon).", "r²SCAN+rVV10 single point on a slab, with a search for lower electronic states, 2 runs (64 to 75 atoms): 156 to 174 s each on 16 vCPUs (AMD EPYC).", "optB88-vdW single point on a slab, with a search for lower electronic states, 2 runs (64 to 75 atoms): 51 to 126 s each on 16 vCPUs (AMD EPYC, Intel Xeon).", "RPBE single point on a slab, with a search for lower electronic states, 2 runs (64 to 75 atoms): 42 to 49 s each on 16 vCPUs (AMD EPYC).", "rev-vdW-DF2 force constants of an adsorbate by finite differences in the DFT code, 2 runs (75 atoms): 516 to 619 s each on 16 vCPUs (AMD EPYC)."]}